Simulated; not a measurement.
{"formula": "CaIrO3", "space_group": "Cmcm", "property": "the elastic constants, and the bulk, shear and Young's moduli", "method": {"name": "small strains, starting from the crystal as relaxed in LAK", "program": "VASP 6.6.1", "run_in": "LAK", "as_run": ["VASP strained the relaxed crystal, in LAK."], "in_general": "The cell is strained slightly along each independent direction, its atoms are relaxed, and the elastic constants are read from the stresses, in the ground state's own method and magnetic order. The moduli are Hill's means for a dense polycrystal at 0 K. They say how a perfect crystal gives at first, and nothing of when it yields or breaks. Our DFT code, VASP or ABINIT gives the forces and stresses, and our own scripts fit the constants to them. Outside our DFT code they also relax the atoms, and they correct VASP's stress for its cutoff."}, "notes": ["VASP strained the relaxed crystal, in LAK."], "structure": {"cell": {"a": 3.199, "b": 9.937, "c": 7.312}, "sites": [["Ca", "4c", 0, 0.2489, 0.25], ["Ir", "4a", 0, 0, 0], ["O", "4c", 0, 0.9198, 0.25], ["O", "8f", 0, 0.374, 0.5492]], "relaxed_in": "LAK", "starting_structure": "a measured one from the Crystallography Open Database"}, "values": {"bulk_modulus_in_GPa": 169, "shear_modulus_in_GPa": 79, "Young's_modulus_in_GPa": 205}, "notes_on_the_results": {"notes": ["Elastic constants in GPa (atoms relaxed under strains of about 1%, x along a and y in the plane of a and b, averaged over magnetic domains): C₁₁ = 390, C₁₂ = 97.1, C₁₃ = 69.9, C₂₂ = 235, C₂₃ = 120, C₃₃ = 343, C₄₄ = 69.1, C₅₅ = 52.3, C₆₆ = 71.1.", "A polycrystal, by Hill's mean: bulk modulus 169 GPa, shear modulus 78.9 GPa, Young's modulus 205 GPa, Poisson's ratio 0.30."]}, "run_times": {"this_calculation": ["The learned potential PET-OMat, finite-difference Hessian to precondition DFT's relaxation, 9 runs (20 atoms): 9 to 10 s each on 4 vCPUs (AMD EPYC), summing to 86 s.", "VASP, LAK relaxation in a fixed cell for the elastic constants, 9 runs (20 atoms, 224 k-points, spin-polarised): from 16 min (3 steps) to 68 min (4 steps) on 32 vCPUs, summing to 5.4 h.", "Together these used 172 vCPU-hours."]}}